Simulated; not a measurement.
{"material": "GaN with Sc on 33.3% of the cation sites, with the dopants in quasi-random arrangement 2, stress-free", "series": ["GaN with 16 Sc on cation sites, in a cell of 48 formula units, stress-free: the dopants' arrangement changes", "GaN with n Sc on cation sites, in a cell of 48 formula units, with the dopants in quasi-random arrangement 2, stress-free: the number n changes"], "method": "Plane-wave PAW DFT in our DFT code, with static nuclei, in a neutral periodic cell of 48 formula units, Ga32Sc16N48. Structures were searched with the learned potential PET-MAD, which also proposed the steps, and relaxed on r²SCAN+rVV10's forces at the k-point (¼, ¼, ¼). Values in r²SCAN, PBEsol and LDA are each relaxed again in that functional, on its own lattice, and HSE06's are single points on the r²SCAN+rVV10 structures. Energies, gaps and charges are taken on four k-points that include Γ, after a search for lower electronic states, which also tries spin in the main method, and in the others if the gap is narrow. A gap is between the last filled and the first empty level there, a defect's included. The smooth cutoff is centred at 570 eV, or 510 eV in HSE06. The cell's size and c/a are free, and it keeps its hexagonal shape. The cations are in one fixed quasi-random arrangement. Coordinations are Hoppe's effective ones, with their weighted bond lengths. The dopants' and vacancies' sites aren't searched again in the reversed state, so it can differ in energy. Uniform reversal is a climbing elastic band on which the columns of atoms along c are held in step. The atoms are otherwise free. A barrier is its top over the starting state. That top wasn't tested for a second unstable direction, so a lower way may lie beside it. The polarisation is half the charge that a reversal moves along c, by Berry phases. Those phases, and the images' and the reversed state's energies, are at (¼, ¼, ¼). The steepest slope is the field along c at which the band's own path would run downhill throughout. Nothing is relaxed in a field, so it only estimates the intrinsic coercive field. Real films switch by nuclei and moving walls, at lower fields. The free path holds no atoms, and its barrier depends on the cell's size. It was searched with PET-MAD, on which its way between the saddles rests. The other methods have only the saddle that is highest in the main one.", "known_errors": ["The checks against measurements give mean differences, for r²SCAN+rVV10 unless another method is named. Our marks were set beforehand. A value's is in brackets, and changes between compositions or stresses have to be within 50% of their size, with 80% going the right way.", "The polarisation, against the remanent one of AlScN, AlBN, AlYN, AlGdN, GaScN and ZnMgO films: 7% off on 15 values (mark 10%); the changes are 37% off; 6 of 6 go the right way. This met our marks.", "The steepest slope of a uniform reversal's energy against its polarisation, in stress-free cells, against alloy films' coercive fields: 4.0 times as large on 9 values (mark 50%). This missed our marks. In clamped AlScN it's 6 times. Films switch by nuclei and moving walls.", "That slope's relative changes, against those of coercive fields: the changes are 39% off; 12 of 14 go the right way. This met our marks.", "Barriers have no measured values. Other dopants weren't checked, nor the effects of vacancies.", "VASP's r²SCAN+rVV10 differs by 1% on 6 barriers (of 228 meV per formula unit on average).", "In undoped crystals, on 24 barriers (of 409 meV per formula unit on average), the differences from the RPA are 3% for r²SCAN+rVV10, 4% for r²SCAN, 8% for PBEsol, 4% for LDA and 2% for HSE06.", "The free path is searched twice, the second time harder, and the lower sound one is kept. ", "Our DFT code warns that the Berry phases' mesh is coarse, but 2×2×4 k-points changed 7 polarisations by 0.2% at most.", "Another quasi-random arrangement of the dopants changed 12 uniform barriers by 4% on average, and 19 meV per formula unit at most."], "starting_state": {"r²SCAN+rVV10": {"a_A": 3.301, "c_A": 5.179, "c_over_a": 1.569, "mean_u": 0.3873, "least_and_most_buckling_of_a_column_A": [0.45, 0.65], "volume_per_cation_site_A3": 24.44, "by_element": {"Ga": {"coordination": 4.0, "bond_A": 1.959, "bader_charge_e": 1.64}, "Sc": {"coordination": 4.0, "bond_A": 2.078, "bader_charge_e": 1.89}, "N": {"coordination": 3.9, "bond_A": 1.991, "bader_charge_e": -1.73}}}, "gap_eV": {"r²SCAN+rVV10": 2.9, "HSE06": 3.71}}, "uniform_reversal": {"by the layered hexagonal structure": {"motion": "Each buckled layer flattens, and buckles the other way.", "barrier_meV_per_formula_unit": {"r²SCAN+rVV10": 202.6, "r²SCAN": 213.9, "PBEsol": 184.4, "LDA": 184.4, "HSE06": 211.6}, "polarisation_uC_per_cm2": {"r²SCAN+rVV10": 115.8, "r²SCAN": 115.9, "PBEsol": 116.0, "LDA": 117.8}, "steepest_slope_as_a_field_there_and_back_MV_per_cm": {"r²SCAN+rVV10": [20.2, 19.9], "r²SCAN": [21.2, 20.9], "PBEsol": [18.4, 18.1], "LDA": [18.6, 18.3]}, "reversed_state's_energy_meV_per_formula_unit": {"r²SCAN+rVV10": 1.8, "r²SCAN": 1.7, "PBEsol": 1.5, "LDA": 1.7}, "r²SCAN+rVV10": {"anions'_mean_travel_against_the_cations_A": 1.17, "effective_charge_of_an_anion_over_that_travel_e": -3.02, "images": {"charge_switched_uC_per_cm2": [0.0, 6.8, 16.2, 29.3, 48.6, 78.0, 115.9, 154.9, 183.7, 202.6, 215.6, 224.9, 231.5], "energy_meV_per_formula_unit": [0.0, 8.7, 34.3, 74.5, 125.7, 178.3, 202.0, 176.8, 124.9, 74.9, 35.5, 10.3, 1.8], "largest_force_left_eV_per_A": 0.04}}, "top": {"r²SCAN+rVV10": {"a_A": 3.451, "c_A": 4.541, "c_over_a": 1.316, "mean_u": 0.5003, "least_and_most_buckling_of_a_column_A": [0.0, 0.0], "volume_per_cation_site_A3": 23.42, "by_element": {"Ga": {"coordination": 4.0, "bond_A": 1.998, "bader_charge_e": 1.68}, "Sc": {"coordination": 4.7, "bond_A": 2.125, "bader_charge_e": 1.9}, "N": {"coordination": 4.2, "bond_A": 2.037, "bader_charge_e": -1.75}}}, "gap_eV": {"r²SCAN+rVV10": 2.12, "HSE06": 2.87}}}}, "lowest_free_path_found": {"search": "PET-MAD relaxed 10 paths, towards 1 reversed state. The one that was kept, by its r²SCAN+rVV10 top, began as the route by the layered hexagonal structure, taken by single columns. It has 21 high summits in PET-MAD, of which r²SCAN+rVV10 refined 1.", "barrier_meV_per_formula_unit": {"r²SCAN+rVV10": 86.6, "r²SCAN": 82.7, "PBEsol": 80.4, "LDA": 85.4, "HSE06": 80.4}, "r²SCAN+rVV10": {"barrier_eV_per_cell": 4.16, "barrier_over_the_lowest_uniform_one": 0.43, "columns_at_the_top": {"under a fifth of the way": 9, "on their way": 1, "over four fifths of the way": 14}}, "top": {"r²SCAN+rVV10": {"a_A": 3.324, "c_A": 5.191, "c_over_a": 1.562, "mean_u": 0.522, "least_and_most_buckling_of_a_column_A": [-0.66, 0.65], "volume_per_cation_site_A3": 24.83, "by_element": {"Ga": {"coordination": 3.9, "bond_A": 1.955, "bader_charge_e": 1.65}, "Sc": {"coordination": 4.0, "bond_A": 2.077, "bader_charge_e": 1.89}, "N": {"coordination": 3.8, "bond_A": 1.988, "bader_charge_e": -1.73}}}, "gap_eV": {"r²SCAN+rVV10": 2.62, "HSE06": 3.42}}}, "changes": {"from": "GaN with Sc on 33.3% of the cation sites, stress-free", "the barrier to uniform reversal by the layered hexagonal structure, in meV per formula unit": {"r²SCAN+rVV10": 2.9, "r²SCAN": 2.5, "PBEsol": 2.9, "LDA": 3.6, "HSE06": 2.6, "methods_agree_on_the_sign": "yes"}, "the barrier on the lowest free path found, in meV per formula unit": {"r²SCAN+rVV10": -1.5, "r²SCAN": -0.8, "PBEsol": -1.7, "LDA": -1.7, "HSE06": -0.5, "methods_agree_on_the_sign": "too close to tell"}, "the polarisation that reverses by the layered hexagonal structure, in μC/cm²": {"r²SCAN+rVV10": -0.7, "r²SCAN": -0.7, "PBEsol": -0.8, "LDA": -0.9, "methods_agree_on_the_sign": "yes"}}, "r²SCAN+rVV10_structure_at_the_top_by_the_layered_hexagonal_structure": {"cell_A": [[10.354, 0.0, 0.0], [0.0, 11.956, 0.0], [0.0, 0.0, 9.082]], "fractional_positions": {"Ga": "0.9997 0.0008 0.9725; 0.1582 0.2485 0.9724; 0.0064 0.1654 0.2278; 0.1604 0.4219 0.2214; 0.0016 0.9995 0.4707; 0.1638 0.2558 0.4722; 0.0061 0.1658 0.7171; 0.1633 0.4155 0.7219; 0.1576 0.7562 0.9695; 0.0013 0.6674 0.2202; 0.1676 0.9144 0.2246; 0.9992 0.5024 0.4747; 0.1594 0.7473 0.4730; 0.0043 0.6699 0.7218; 0.1638 0.9174 0.7187; 0.4977 0.2539 0.4715; 0.3264 0.1714 0.7224; 0.4955 0.4180 0.7226; 0.3226 0.6696 0.2198; 0.4981 0.9120 0.2231; 0.3240 0.5015 0.4739; 0.3280 0.6684 0.7220; 0.6743 0.9983 0.9686; 0.8395 0.2406 0.9763; 0.6706 0.9977 0.4740; 0.8384 0.2462 0.4697; 0.8379 0.4107 0.7219; 0.8387 0.7567 0.9678; 0.6728 0.6662 0.2197; 0.6713 0.4972 0.4729; 0.8387 0.7485 0.4727; 0.8459 0.9182 0.7173", "Sc": "0.9977 0.5012 0.9664; 0.3281 0.9985 0.9703; 0.4963 0.2517 0.9693; 0.3253 0.1710 0.2239; 0.4945 0.4242 0.2290; 0.3300 0.0006 0.4741; 0.3230 0.5034 0.9680; 0.5004 0.7492 0.9736; 0.4981 0.7431 0.4682; 0.5070 0.9176 0.7203; 0.6665 0.1602 0.2245; 0.8391 0.4117 0.2286; 0.6736 0.1681 0.7184; 0.6720 0.4968 0.9710; 0.8378 0.9146 0.2252; 0.6769 0.6644 0.7190", "N": "0.0138 0.0043 0.2251; 0.1554 0.2620 0.2270; 0.0042 0.1646 0.4739; 0.1615 0.4189 0.4792; 0.0043 0.0028 0.7184; 0.1655 0.2517 0.7175; 0.0010 0.1621 0.9710; 0.1606 0.4066 0.9645; 0.0047 0.5069 0.2207; 0.1613 0.7532 0.2249; 0.9989 0.6642 0.4732; 0.1584 0.9103 0.4757; 0.9974 0.5029 0.7206; 0.1671 0.7517 0.7179; 0.9982 0.6767 0.9692; 0.1549 0.9152 0.9676; 0.3336 0.9911 0.2231; 0.4992 0.2529 0.2171; 0.3313 0.1767 0.4686; 0.4979 0.4207 0.4749; 0.3276 0.0062 0.7212; 0.4903 0.2535 0.7242; 0.3192 0.1699 0.9781; 0.4957 0.4228 0.9768; 0.3183 0.5068 0.2225; 0.4996 0.7457 0.2216; 0.3199 0.6629 0.4688; 0.5069 0.9172 0.4786; 0.3295 0.5020 0.7196; 0.4952 0.7421 0.7210; 0.3174 0.6770 0.9736; 0.5106 0.9212 0.9647; 0.6579 0.9889 0.2262; 0.8434 0.2379 0.2305; 0.6645 0.1679 0.4729; 0.8361 0.4137 0.4731; 0.6851 0.9963 0.7168; 0.8477 0.2508 0.7159; 0.6753 0.1614 0.9708; 0.8370 0.4004 0.9770; 0.6702 0.5061 0.2209; 0.8361 0.7427 0.2249; 0.6770 0.6607 0.4747; 0.8370 0.9164 0.4700; 0.6694 0.4871 0.7228; 0.8481 0.7573 0.7162; 0.6809 0.6715 0.9651; 0.8373 0.9193 0.9728"}}, "run_times": ["one route's r²SCAN+rVV10 relaxations and elastic bands in our DFT code, with starts and steps from PET-MAD (96 atoms): 700 s on 8 vCPUs (AMD EPYC).", "a search for paths with PET-MAD, and its r²SCAN+rVV10 saddles in our DFT code, 2 runs (96 atoms): 1,575 to 4,281 s each on 16 vCPUs (AMD EPYC).", "r²SCAN+rVV10 single points in our DFT code, with a search for lower electronic states and Bader charges (96 atoms): 2,331 s on 8 vCPUs (Intel Xeon).", "the phases, bands and saddle relaxed again in r²SCAN, in our DFT code, with steps from PET-MAD (96 atoms): 675 s on 8 vCPUs (Intel Xeon).", "r²SCAN single points in our DFT code, with a search for lower electronic states (96 atoms): 539 s on 8 vCPUs (Intel Xeon).", "the phases, bands and saddle relaxed again in PBEsol, in our DFT code, with steps from PET-MAD (96 atoms): 1,018 s on 8 vCPUs (Intel Xeon).", "PBEsol single points in our DFT code, with a search for lower electronic states (96 atoms): 100 s on 8 vCPUs (Intel Xeon).", "the phases, bands and saddle relaxed again in LDA, in our DFT code, with steps from PET-MAD (96 atoms): 1,062 s on 8 vCPUs (Intel Xeon).", "LDA single points in our DFT code, with a search for lower electronic states (96 atoms): 114 s on 8 vCPUs (Intel Xeon).", "HSE06 single points in our DFT code, with a search for lower electronic states (96 atoms): 1,428 s on 16 vCPUs (Intel Xeon).", "r²SCAN+rVV10 single points in our DFT code, with a search for lower electronic states and Berry phases (96 atoms): 616 s on 8 vCPUs (AMD EPYC).", "r²SCAN single points in our DFT code, with a search for lower electronic states and Berry phases (96 atoms): 1,551 s on 8 vCPUs (Intel Xeon).", "PBEsol single points in our DFT code, with a search for lower electronic states and Berry phases (96 atoms): 175 s on 8 vCPUs (Intel Xeon).", "LDA single points in our DFT code, with a search for lower electronic states and Berry phases (96 atoms): 298 s on 8 vCPUs (Intel Xeon)."]}